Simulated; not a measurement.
{"formula": "Ba3Pd2Sn3", "space_group": "Cmcm", "property": "optical response and colour of a metal", "method": {"name": "r²SCAN", "program": "dft", "known_error": "In our tests on 21 metals, its reflectance near 633 nm missed the measured one by 4 percentage points in the median, but by 19 to 28 in copper, TiN and AuAl₂, and in an earlier test by 38 in VN."}, "notes": ["The spectrum is that of independent particles, without local fields or spin–orbit coupling. The free electrons' damping isn't calculated, but taken as 0.1 eV. The transitions between bands are smeared by 0.1 eV, and their lifetimes, which would smooth peaks and dips, are left out.", "A reflectance is a flat surface's at normal incidence, and the colour is that of its mirror reflection in daylight. They and ε are means over polarisations. The film is free-standing and has that mean ε, and the sunlight is AM1.5G. The sphere is far smaller than the wavelength, and a value for a range is a mean over photon energy.", "The lowest plasmon is taken as the first energy at which ε₁ rises through zero with an ε₂ under 2, or under 5 if that zero is sharp. The strongest peak of energy loss can lie far higher. Over 8 eV ε₁ often grazes zero, so the plasmon can be many eV wide, and another zero could have counted. Its energy hasn't been tested against measurement."], "values": {"unscreened_plasma_energy_of_free_electrons_eV": 2.44, "least_unscreened_plasma_energy_over_polarisations_eV": 1.15, "polarisation_of_plasmon_and_onset": "along a", "lowest_plasmon_eV": 10.76, "interband_onset_eV": null, "reflectance_percent": {"450 nm": 45, "550 nm": 44, "633 nm": 46, "650 nm": 46}, "permittivity_at_633_nm": {"ε1": 1.6, "ε2": 14}, "interband_ε2": {"0.5 eV": 29, "0.75 eV": 24, "1 eV": 21, "1.25 eV": 18, "1.5 eV": 17, "2 eV": 14, "3 eV": 9.4, "5 eV": 5.1}, "colour_CIELAB": {"L*": 73, "a*": 2, "b*": 0, "C*": 2}, "sunlight_absorbed_by_an_opaque_piece_percent": 52, "daylight_through_a_10_nm_film_percent": 35, "width_of_hyperbolic_range_eV": 0.0, "absorption_of_a_small_sphere_in_water_um2_per_um3": {"400 to 700 nm": 20, "700 to 1350 nm": 7.0}, "mean_interband_ε2_from_800_to_2500_nm": 21}, "structure": {"cell": {"a": 4.646, "b": 12.33, "c": 17.473}, "sites": [["Ba", "4c", 0, 0.1722, 0.25], ["Ba", "8f", 0, 0.4652, 0.1068], ["Pd", "8f", 0, 0.2351, 0.6114], ["Sn", "4c", 0, 0.8747, 0.25], ["Sn", "8f", 0, 0.1865, 0.041]], "relaxed_in": "r²SCAN", "starting_structure": "a calculated one from the Alexandria database"}, "ground_state": {"method": "r²SCAN", "program": "dft", "energy_above_hull_meV_per_atom": 87, "magnetic_order": "none"}, "notes_on_the_results": {"notes": ["The free electrons' plasma energy is 2.44 eV (3.3 along a, 1.2 along b and 2.3 along c). The plasmon is given for light polarised along a, where the crystal conducts best. That polarisation's ε₁ first rises through zero at 0.87 eV, but with an ε₂ of 19 that is too damped to count as a plasmon. The lowest zero that is sharp, or has little loss, is the plasmon at 10.76 eV.", "For light polarised along a, the ε₂ of the transitions between bands is already over 1 at 0.3 eV, the lowest energy that is looked at, so no onset is given. A clear window, in which it stays under 1 just above the plasmon, is looked for only where the plasmon lies under 5 eV.", "At 633 nm, by axis, ε is −2.0 + 17i along a, 5.8 + 12i along b and 0.91 + 13i along c. Depending on the polarisation, it reflects 53% along a, 40% along b and 45% along c, a contrast of 14 points by the unrounded values.", "The absorption of a small sphere of it in water has no strong, clear peak between 0.5 and 5 eV, but rises to 82 μm² per μm³ by 5 eV. The sphere's plasmon needs ε₁ near −3.5 and a small ε₂.", "From 1.64 eV to 3.36 eV, ε₁ is negative for one polarisation and positive for another, and that is the widest of several such stretches. But to count as hyperbolic it has to be larger in size than ε₂ in both, and no such range is 0.05 eV wide. Within that stretch it comes nearest at 2.20 eV, where ε is −4.6 + 14i along a, 5.3 + 12i along b and 1.5 + 10i along c."]}, "run_times": {"this_property": ["r²SCAN single point with independent-particle optics (16 atoms, 180 k-points, 294 bands, k·p interpolation between the k-points): 3.6 min on 16 vCPUs (Intel Xeon)."]}}